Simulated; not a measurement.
{"material": "amorphous SiO₂/largely crystalline HfO₂ with an oxide layer of 50% La and 50% Mg", "family": "dipole layers between amorphous silica and largely crystalline hafnia", "design": {"dopant": "La", "codopant": "Mg", "share": 50}, "added_cations_1e14_per_cm2": {"La": 3.63, "Mg": 3.63}, "method": "Learned potentials made this structure. NEP89 quenched the two films, and PET-MAD relaxed them, and then, with every mass set to 25 u, melted the middle of the stack at 5000 K, held it at 3200 K for 4.5 ps, cooled it to 1400 K in 9 ps and then to 100 K, and relaxed it. r²SCAN at 500 eV (PAW, Γ point, dipole correction) then relaxed it for up to 12 steps, towards 0.12 eV/Å. Atoms tagged 0 stayed where the potentials put them, and those tagged 2 moved as one body. The undoped stacks' and crystalline oxides' values were calculated beforehand in the DFT code, with the same PAW files. A threshold shift is the vacuum step of a blank, which is the same stack with a layer of HfO₂, less this stack's.", "check_against_measurements": "This method missed its check: for six elements, differences between mean shifts were 0.32 V off, where 0.25 was allowed and predicting no change gives 0.44. That supports a large change's direction, and not its size. The other quantities are unchecked.", "limits": "There is no silicon channel, gate metal or fixed charge, and the layer was put at the interface by hand. The potentials have no explicit long-range electrostatics. PET-MAD's energies favour large dipoles more than r²SCAN's do, so it probably exaggerates differences between layers. The slab's free faces can set its gap. The melt's height is fixed by an assumed volume for each oxide, which the added thickness mostly repeats.", "note": "This is one small glass. Its step scatters from glass to glass by 0.6 to 1.2 V, depending on the layer, so only the mean of many is a prediction. A state's shares are as the DFT code divides it among the atoms, and another division would give other shares.", "zero_of_the_shifts": "The blank only adds HfO₂ to HfO₂, which should shift nothing, yet its vacuum step lies 0.26 ± 0.05 V from that of the stack with no layer, for an unknown cause. So the zero of these shifts is unsure by about that much, and those from the blank were mostly more negative than the measured ones.", "threshold_shift_of_all_cells_V": {"mean": -0.512, "standard_error": 0.077, "cells": 128, "mean_from_the_stack_with_no_layer": -0.247}, "r2SCAN": {"vacuum_step_hafnia_less_silica_eV": -1.832, "slab_gap_eV": 3.536, "highest_filled_state_shares": {"O": 0.95, "Si": 0.03, "Hf": 0.0, "La": 0.0, "Mg": 0.02}, "lowest_empty_state_shares": {"O": 0.45, "Si": 0.0, "Hf": 0.48, "La": 0.08, "Mg": 0.0}, "threshold_shift_V": 0.273, "largest_force_left_eV_per_angstrom": 0.197, "dopants": {"La": {"effective_coordination_number": 6.34, "oxygen_bond_angstrom": 2.501, "share_of_its_oxygens_on_Si": 0.26, "share_of_its_oxygens_on_Hf": 0.74}, "Mg": {"effective_coordination_number": 4.01, "oxygen_bond_angstrom": 2.001, "share_of_its_oxygens_on_Si": 0.71, "share_of_its_oxygens_on_Hf": 0.43}}, "Si_O_Si_bridges": 38, "oxygens_on_one_Si": 20, "O_O_bonds": 0}, "structure_from_the_learned_potentials": {"cell_angstrom": [10.5, 10.5, 29.0], "elements": "O O Si O O O O Si Si O O Si O O O Si O O Si Si Si O O Si O O O Si O O Si Si O O O O O Si Si O O O Si Si O O Si O O Si O O O O O O O O O Si O Si Si O O O O Si Si O O Si O Hf O Hf O Hf Hf O O Hf Hf O O O O Hf O O O O O O O Hf O Hf O Hf O Hf O O Hf O O Hf O O O Hf O Hf O O O O O Hf O O O Hf O O O O Hf Hf O Hf Hf Hf O O O Hf O O O O O Hf La Mg O Mg Mg O Mg O La O O O O O O La La O", "tags": "011101000101001110010010000011001100010010101110111010100001101011110111112211121121222211222112111112122111222222221111121112121221121222211222111111111111111111", "positions_angstrom": [[2.293, 9.936, 7.293], [7.812, 0.505, 10.054], [6.045, 6.818, 14.679], [4.449, 7.014, 14.871], [10.026, 10.475, 7.498], [8.864, 6.973, 12.558], [7.614, 9.796, 6.189], [3.198, 8.731, 6.698], [0.568, 2.601, 8.766], [2.688, 5.554, 10.85], [9.346, 1.275, 5.401], [2.287, 8.842, 13.385], [1.461, 1.271, 8.774], [9.196, 4.045, 5.532], [3.665, 3.208, 10.827], [6.664, 5.94, 9.894], [7.098, 9.257, 12.538], [6.15, 9.936, 8.345], [1.002, 10.329, 8.192], [8.803, 2.524, 13.536], [3.392, 6.002, 7.574], [3.493, 7.612, 7.851], [6.35, 6.901, 13.126], [0.441, 7.893, 5.898], [5.853, 1.203, 6.383], [0.282, 7.858, 7.54], [1.754, 5.787, 7.641], [6.083, 5.442, 6.84], [6.988, 7.391, 10.632], [5.303, 0.285, 10.778], [0.398, 6.431, 8.35], [9.341, 2.633, 6.322], [7.866, 4.964, 10.233], [6.46, 5.289, 15.143], [2.081, 8.043, 5.626], [0.166, 2.857, 7.224], [4.703, 9.292, 6.216], [3.922, 4.651, 10.202], [6.062, 10.117, 6.728], [10.09, 9.16, 5.317], [2.809, 1.712, 19.097], [6.029, 2.026, 8.844], [2.934, 6.644, 15.248], [9.2, 10.286, 6.093], [0.951, 9.496, 9.605], [1.127, 3.872, 9.599], [0.902, 10.06, 11.135], [9.614, 5.577, 7.754], [9.926, 0.145, 11.438], [2.935, 3.289, 18.771], [9.767, 2.196, 9.681], [6.267, 6.156, 8.283], [3.071, 6.618, 19.404], [4.55, 5.86, 6.373], [1.998, 7.265, 13.995], [10.116, 6.56, 5.386], [7.469, 5.895, 6.067], [5.995, 3.833, 6.844], [8.076, 2.392, 7.301], [6.306, 0.539, 9.534], [3.832, 8.951, 12.918], [9.087, 5.544, 6.178], [9.004, 1.29, 10.765], [3.85, 4.76, 8.544], [1.21, 8.807, 12.156], [8.528, 4.115, 13.738], [5.294, 5.378, 10.607], [1.145, 5.133, 10.659], [6.465, 2.39, 7.326], [8.449, 2.256, 11.965], [0.402, 6.407, 9.935], [7.434, 7.71, 12.178], [7.918, 8.743, 18.251], [8.267, 0.191, 19.142], [4.709, 0.446, 21.674], [8.201, 1.708, 23.253], [9.957, 9.655, 20.022], [1.236, 5.475, 19.558], [4.948, 5.64, 19.454], [6.447, 2.859, 23.682], [5.204, 0.964, 17.716], [8.584, 4.879, 15.8], [9.947, 4.294, 22.15], [7.929, 1.718, 14.65], [4.708, 5.696, 21.668], [9.954, 0.418, 23.627], [1.198, 0.452, 21.669], [4.703, 6.956, 23.25], [0.366, 4.907, 12.064], [8.26, 5.662, 17.676], [9.957, 8.109, 23.68], [8.204, 8.424, 21.866], [4.706, 8.423, 21.861], [6.41, 9.962, 19.989], [10.329, 2.091, 13.858], [4.702, 1.708, 23.253], [4.414, 9.003, 18.032], [6.158, 7.979, 17.649], [2.471, 7.468, 16.544], [6.514, 1.437, 16.12], [1.942, 9.994, 14.462], [1.199, 1.709, 23.251], [4.066, 1.307, 12.985], [1.198, 3.176, 21.86], [1.2, 6.959, 23.246], [2.856, 9.651, 19.993], [4.772, 2.56, 15.559], [5.056, 4.338, 16.303], [6.458, 0.418, 23.624], [4.701, 3.17, 21.858], [2.951, 5.666, 23.612], [9.954, 9.546, 22.153], [8.197, 5.702, 21.669], [2.95, 4.289, 22.147], [8.199, 3.175, 21.862], [1.193, 5.699, 21.666], [6.776, 7.781, 15.737], [4.332, 3.802, 18.159], [1.52, 10.023, 17.74], [5.334, 10.213, 12.959], [9.865, 4.607, 19.878], [2.951, 8.106, 23.678], [6.883, 3.439, 16.942], [4.661, 0.12, 19.399], [10.105, 1.388, 18.665], [6.452, 5.666, 23.626], [2.95, 4.222, 20.118], [6.451, 8.108, 23.683], [2.4, 8.215, 18.342], [6.457, 9.542, 22.155], [8.209, 0.451, 21.671], [1.054, 0.413, 19.493], [8.115, 3.719, 18.71], [6.45, 4.293, 22.152], [5.181, 6.132, 17.474], [9.949, 2.86, 23.68], [2.951, 0.417, 23.62], [8.203, 6.956, 23.254], [2.95, 2.858, 23.678], [0.614, 7.175, 18.834], [6.598, 4.48, 19.904], [1.204, 8.426, 21.856], [9.948, 5.668, 23.622], [2.954, 9.542, 22.153], [2.104, 2.412, 13.22], [3.718, 1.352, 10.907], [1.939, 0.756, 11.464], [0.105, 6.467, 13.445], [1.11, 4.172, 16.148], [1.779, 2.269, 15.682], [8.763, 4.978, 11.888], [7.55, 2.006, 19.363], [8.675, 7.064, 19.583], [10.352, 5.566, 15.235], [6.22, 7.15, 19.537], [5.546, 0.024, 14.97], [9.558, 3.425, 16.753], [2.938, 5.028, 15.484], [8.037, 0.571, 17.123], [10.126, 1.18, 16.152], [3.362, 0.562, 16.008], [1.661, 4.057, 18.072]]}, "structure_after_r2SCAN": {"cell_angstrom": [10.5, 10.5, 29.0], "elements": "O O Si O O O O Si Si O O Si O O O Si O O Si Si Si O O Si O O O Si O O Si Si O O O O O Si Si O O O Si Si O O Si O O Si O O O O O O O O O Si O Si Si O O O O Si Si O O Si O Hf O Hf O Hf Hf O O Hf Hf O O O O Hf O O O O O O O Hf O Hf O Hf O Hf O O Hf O O Hf O O O Hf O Hf O O O O O Hf O O O Hf O O O O Hf Hf O Hf Hf Hf O O O Hf O O O O O Hf La Mg O Mg Mg O Mg O La O O O O O O La La O", "tags": "011101000101001110010010000011001100010010101110111010100001101011110111112211121121222211222112111112122111222222221111121112121221121222211222111111111111111111", "positions_angstrom": [[2.293, 9.936, 7.293], [7.851, 0.454, 9.972], [6.011, 6.682, 14.426], [4.481, 6.065, 14.575], [10.026, 10.475, 7.498], [8.845, 6.903, 12.512], [7.614, 9.796, 6.189], [3.198, 8.731, 6.698], [0.568, 2.601, 8.766], [2.709, 5.548, 10.848], [9.346, 1.275, 5.401], [2.25, 8.736, 13.409], [1.461, 1.271, 8.774], [9.196, 4.045, 5.532], [3.73, 3.23, 10.878], [6.692, 5.917, 9.854], [7.199, 9.253, 12.39], [6.15, 9.936, 8.345], [1.002, 10.329, 8.192], [8.975, 2.456, 13.388], [3.392, 6.002, 7.574], [3.493, 7.612, 7.851], [6.257, 6.951, 12.891], [0.441, 7.893, 5.898], [5.853, 1.203, 6.383], [0.282, 7.858, 7.54], [1.754, 5.787, 7.641], [6.083, 5.442, 6.84], [7.093, 7.382, 10.498], [5.329, 0.273, 10.749], [0.398, 6.431, 8.35], [9.341, 2.633, 6.322], [7.854, 4.894, 10.174], [6.803, 5.335, 14.928], [2.081, 8.043, 5.626], [0.166, 2.857, 7.224], [4.703, 9.292, 6.216], [3.954, 4.666, 10.199], [6.062, 10.117, 6.728], [10.09, 9.16, 5.317], [2.99, 1.509, 18.75], [6.029, 2.026, 8.844], [2.87, 6.227, 14.891], [9.2, 10.286, 6.093], [0.999, 9.486, 9.586], [1.167, 3.866, 9.577], [0.977, 10.105, 11.097], [9.614, 5.577, 7.754], [9.959, 0.09, 11.392], [3.122, 3.088, 18.415], [9.777, 2.192, 9.667], [6.267, 6.156, 8.283], [3.247, 6.412, 19.109], [4.55, 5.86, 6.373], [2.008, 7.098, 13.763], [10.116, 6.56, 5.386], [7.469, 5.895, 6.067], [5.995, 3.833, 6.844], [8.076, 2.392, 7.301], [6.335, 0.539, 9.507], [3.861, 8.891, 13.268], [9.087, 5.544, 6.178], [9.036, 1.223, 10.704], [3.85, 4.76, 8.544], [1.358, 8.84, 12.066], [8.655, 4.026, 13.607], [5.314, 5.41, 10.596], [1.172, 5.124, 10.624], [6.465, 2.39, 7.326], [8.453, 2.18, 11.879], [0.416, 6.403, 9.935], [7.478, 7.697, 12.05], [8.097, 8.526, 17.907], [8.447, -0.018, 18.8], [4.891, 0.216, 21.343], [8.383, 1.478, 22.922], [10.128, 9.422, 19.7], [1.451, 5.273, 19.244], [5.155, 5.408, 19.166], [6.629, 2.629, 23.351], [5.358, 0.8, 17.4], [8.709, 4.76, 15.636], [10.129, 4.063, 21.82], [8.2, 1.57, 14.488], [4.89, 5.466, 21.338], [10.136, 0.187, 23.296], [1.38, 0.221, 21.339], [4.885, 6.725, 22.92], [0.39, 4.853, 12.009], [8.37, 5.474, 17.522], [10.139, 7.878, 23.349], [8.386, 8.194, 21.536], [4.888, 8.192, 21.531], [6.557, 9.744, 19.616], [10.541, 2.126, 13.631], [4.884, 1.478, 22.922], [4.52, 8.857, 17.721], [6.259, 7.844, 17.465], [2.722, 7.068, 16.246], [6.742, 1.334, 15.922], [1.704, 9.732, 14.541], [1.381, 1.478, 22.921], [4.047, 1.145, 12.969], [1.38, 2.945, 21.53], [1.382, 6.729, 22.916], [3.022, 9.435, 19.682], [4.976, 2.506, 15.231], [5.354, 4.237, 15.986], [6.64, 0.188, 23.294], [4.883, 2.94, 21.528], [3.133, 5.436, 23.282], [10.136, 9.315, 21.823], [8.379, 5.471, 21.339], [3.132, 4.059, 21.817], [8.381, 2.944, 21.532], [1.375, 5.469, 21.336], [6.361, 7.86, 15.444], [4.478, 3.647, 17.765], [1.641, 9.751, 17.444], [5.386, 10.105, 12.834], [10.071, 4.365, 19.588], [3.133, 7.876, 23.348], [7.065, 3.335, 16.631], [4.798, -0.047, 19.076], [10.269, 1.182, 18.375], [6.634, 5.436, 23.295], [3.161, 3.99, 19.786], [6.633, 7.878, 23.353], [2.569, 7.972, 17.985], [6.639, 9.311, 21.825], [8.391, 0.22, 21.341], [1.222, 0.18, 19.159], [8.407, 3.489, 18.453], [6.632, 4.063, 21.822], [5.39, 5.97, 17.222], [10.131, 2.63, 23.349], [3.133, 0.186, 23.29], [8.385, 6.726, 22.924], [3.132, 2.627, 23.347], [0.797, 6.946, 18.504], [6.755, 4.224, 19.612], [1.386, 8.195, 21.526], [10.13, 5.437, 23.292], [3.136, 9.311, 21.822], [2.291, 2.693, 13.138], [3.739, 1.35, 10.877], [1.951, 0.842, 11.394], [0.087, 6.366, 13.364], [1.045, 3.884, 15.966], [1.904, 2.015, 15.526], [8.778, 4.916, 11.798], [7.674, 1.786, 18.981], [8.886, 6.892, 19.282], [10.395, 5.564, 15.153], [6.381, 6.953, 19.313], [5.802, 0.017, 14.716], [9.678, 3.259, 16.584], [2.495, 4.664, 14.877], [8.242, 0.336, 16.806], [10.372, 0.785, 15.751], [3.568, 0.432, 15.632], [1.822, 3.854, 17.779]]}, "run_times": ["melt and quench of 2 cells with the learned potential PET-MAD, 64 runs (162 atoms): 2,331 to 4,431 s each on 4 vCPUs (AMD EPYC, Intel Xeon).", "r²SCAN relaxation, 128 runs (162 atoms): 132 to 919 s each on 16 vCPUs (AMD EPYC, Intel Xeon).", "HSE06 single point, 4 runs (162 atoms): 407 to 680 s each on 16 vCPUs (AMD EPYC, Intel Xeon)."]}